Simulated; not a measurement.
{"formula": "SrSnO3", "space_group": "Pnma", "property": "Mössbauer parameters", "of": {"nucleus": "119Sn"}, "method": {"name": "r²SCAN", "program": "dft", "known_error": "In our tests its isomer shifts missed 27 measured ones by 0.12 mm/s on average, and its splittings were typically a quarter off, and too large for tin(II)."}, "notes": ["The parameters are for atoms at rest. The splitting has the sign of eQVzz, for the excited nucleus's tabulated quadrupole moment Q of −132 mb (Stone, IAEA, INDC(NDS)-0833, 2021).", "The isomer shift is against CaSnO₃ or SnO₂, from the density at the nucleus by a straight line that is fitted to measured shifts. How well it ranks similar crystals hasn't been tested.", "Spin–orbit coupling is left out, which can move the gradients at and beside Sn. In our tests it moved some heavy elements' by next to nothing, and Bi's in Bi₂Se₃ by over half.", "The remaining notes are on the crystal's structure and ground state.", "The gap in r²SCAN is typically 20 to 30% too narrow, by our tests."], "structure": {"cell": {"a": 5.73, "b": 8.09, "c": 5.72}, "sites": [["Sr", "4c", 0.0272, 0.25, 0.4945], ["Sn", "4a", 0, 0, 0], ["O", "4c", 0.4863, 0.25, 0.5671], ["O", "8d", 0.217, 0.5353, 0.7166]], "relaxed_in": "r²SCAN", "starting_structure": "a measured one from the Crystallography Open Database"}, "values": {"sites": {"Sn": {"isomer_shift_mm_per_s": 0.04, "quadrupole_splitting_mm_per_s": -0.06, "Vzz_1e21_V_per_m2": 0.74, "asymmetry": 0.07, "Vzz_axis": "at 47° to its shortest bond (to O)"}}}, "ground_state": {"method": "r²SCAN", "program": "dft", "energy_above_hull_meV_per_atom": 0, "magnetic_order": "none"}, "notes_on_the_results": {"notes": ["By Löwdin's projections, Sn's valence shell holds 0.74 s and 1.49 p electrons, of which the p orbital along the axis of Vzz holds 0.49 electrons, and the two across it 0.50 each on average. These counts move charge from anions to cations, so they compare only between sites with like neighbours, and to about 0.03 electron. So small an imbalance says little about the gradient. In a few test crystals an s electron was worth about +3.6 mm/s of shift, and a p electron −0.4."]}, "run_times": {"this_property": ["r²SCAN single point with electric field gradients (20 atoms, 150 k-points): 20 s on 4 vCPUs (AMD EPYC).", "r²SCAN single point (20 atoms, 150 k-points): 48 s on 4 vCPUs (Intel Xeon).", "Together these used 4.5 vCPU-minutes."]}}